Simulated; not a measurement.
{"step": "AlHF* → AlF* + H*", "face": "Al₃Ti(110)", "about": "Part of a network of reactions for the thermal atomic layer deposition of Al3Ti on itself. The slab was cut from the crystal at rev-vdW-DF2's lattice (a = 3.833, c = 8.610 Å), and is 8.1 Å thick, with its lowest 57% of atoms held and Al outermost. In rev-vdW-DF2 it had the lowest surface energy of 23 endings of 9 low-index faces that aren't polar, each in its smallest cell, at chemical potentials midway between those of the film's equilibria with its two neighbouring solids. In rev-vdW-DF2's tests of this slab with Cl, CO and an adatom, a finer k-mesh than the energies' moved an energy of adsorption by up to 0.03 eV (1.9%), a wider cell (where the site was the same) by 0.007 eV (0.5%), and more held layers by 0.07 eV (4.5%), where the percentages are of those energies' mean size.", "method": "Plane-wave PAW DFT in our DFT code. rev-vdW-DF2 made the structures and vibrations, from starts that learned potentials proposed, and r²SCAN+rVV10, optB88-vdW and RPBE are single points on those structures. optB88-vdW is close kin to rev-vdW-DF2, so their agreement shows little, and RPBE has no dispersion, so it binds large fragments too weakly. A star marks what is adsorbed. Each fragment is alone in its cell on a clean face, where a film that grows is crowded and rough. Energies are electronic, with no zero-point energy unless they say so. The slab is Al66Ti18, with its lowest 48 atoms held, in a cell of 1.40 nm² by 25 Å, with a dipole correction. Its k-mesh is 2×2 shifted for structures and 3×3 shifted for energies, which are extrapolated from a Gaussian smearing of 0.2 eV. Each energy had a search for lower electronic states. rev-vdW-DF2's also tested for a magnet, and the other methods have spin only where it found one. Wavenumbers are with the slab held still, so by the reduced mass the stretch of a bond to one of its atoms is too low, by up to about half where that atom is much the lighter. Reactants and products are each at their lowest found, and apart, from runs that aren't among those timed here. Atoms count as bonded within 1.22 times the sum of their covalent radii plus 0.1 Å, and hollows of different stacking aren't told apart.", "search": "The learned potential PET-MAD began 18 scans and 40 guesses with the bonds half made, and refined the lowest, which it also tried at 24 other places. Another learned potential climbed from 32 copies of the lowest tops. DFT tried 2 of the lowest paths, and a lower one may exist. Moves between sites and conformers are taken to be faster than the step. One calculator jumped between all these structures, which is the likely cause of any warning on its trajectory's energy.", "known_errors": ["Against 15 barriers of small molecules on Ru, Rh, Ir and NiAl, derived from measurements (three are those of functionals that match molecular beams, one of them RPBE), the mean absolute error was 0.41 eV (46% of the mean size) in rev-vdW-DF2, 0.50 (55%) in r²SCAN+rVV10, 0.35 (39%) in optB88-vdW and 0.16 (18%) in RPBE. On average rev-vdW-DF2 put the 7 from the gas 0.56 eV (77%) too low, the 5 splittings on the surface 0.29 eV (31%) too low and the 3 recombinations 0.28 eV (22%) too high. In rev-vdW-DF2, 29 differences between them of over 0.2 eV (0.87 on average) were 58% off, and 86% had the right sign. So rev-vdW-DF2 missed our pass mark (0.2 eV and 25%, with differences under 50% off and 85% right in sign). RPBE met it. Trends between faces are barely tested. No measured case had a halogen, a precursor or a large ligand, or was on Mo or a silicide.", "In all 26 whole reactions that were checked against tabulated enthalpies (of metal halides, carbonyls and RuO₄), all four methods put the way from the gaseous precursor to the film too far uphill, by a mean 1.6 to 1.9 eV a molecule (47% to 57% of the mean size). Their spread doesn't show this error, and how it's shared among the steps is unknown.", "A random 162 steps were searched again on PET-MAD alone, about three times as hard and from another seed. In rev-vdW-DF2 its top was over 0.1 eV lower (about 14% of a typical barrier) in 24, and that much higher in 11. Only 10 of the lower ones were converged saddles that lead to the products, and those were at most 0.5 eV lower.", "As a test of the program alone, VASP made r²SCAN+rVV10 single points on the same structures for 1099 steps of smaller fragments without spin. Its barriers differed from our DFT code's by a mean 0.004 eV (0.6% of their mean size), and by at most 0.03."], "outcome": "The top is a saddle that was converged on DFT's forces, with a negative curvature along its mode. DFT relaxations from its two sides gave the structures before and after it. Those could stop at 0.05 eV/Å, so either may be a shelf and no true minimum.", "top_above_the_reactants_eV": {"rev-vdW-DF2": 0.43, "r²SCAN+rVV10": 0.47, "optB88-vdW": 0.47, "RPBE": 0.35, "range": "0.12 eV, 28% of their mean size (0.04 eV without RPBE)"}, "reaction_energy_eV": {"rev-vdW-DF2": 0.14, "r²SCAN+rVV10": 0.15, "optB88-vdW": 0.2, "RPBE": 0.13, "range": "0.07 eV, 45% of their mean size (0.06 eV without RPBE)", "signs": "agree"}, "rates": {"about": "By transition-state theory, at kT/h over the highest in free energy of the top and the two sides, with no tunnelling, diffusion or count of equivalent paths. Where two fragments meet, a constant is per site, and is to be multiplied by both coverages. The adsorbate's atoms vibrate harmonically on a rigid slab, with imaginary modes and those under 50 cm⁻¹ raised to that, which understates the entropy of what is loosely bound.", "°C": [200, 300, 400], "forward": {"rev-vdW-DF2_zero_point_change_to_the_top_eV": -0.05, "rev-vdW-DF2_prefactor_over_the_top_at_300_°C_per_s": "2.9e+13", "log10_rate_constant_per_s": {"rev-vdW-DF2": [9.4, 10.2, 10.7], "r²SCAN+rVV10": [8.9, 9.8, 10.4], "optB88-vdW": [9.0, 9.8, 10.4], "RPBE": [10.2, 10.8, 11.3], "range": [1.3, 1.0, 0.9], "range_without_RPBE": [0.5, 0.4, 0.3]}}, "backward": {"rev-vdW-DF2_zero_point_change_to_the_top_eV": -0.05, "rev-vdW-DF2_prefactor_over_the_top_at_300_°C_per_s": "9.4e+12", "log10_rate_constant_per_s": {"rev-vdW-DF2": [10.3, 10.9, 11.2], "r²SCAN+rVV10": [10.0, 10.6, 11.0], "optB88-vdW": [10.6, 11.0, 11.4], "RPBE": [11.1, 11.5, 11.7], "range": [1.1, 0.9, 0.7], "range_without_RPBE": [0.6, 0.4, 0.4]}}}, "in_rev-vdW-DF2": {"apart": {"AlHF*": "Al to 4 Al and 1 Ti; F to 1 Al", "AlF*": "Al to 4 Al and 1 Ti", "H*": "H to 2 Al and 1 Ti"}, "along_the_path": {"before": {"eV_against_the_top_on_the_structures_mesh": -0.36, "parting_Al1–H3_Å": 1.81, "bonded": "Al to 3 Al and 1 Ti; H to 1 Al"}, "top": {"eV_against_the_top_on_the_structures_mesh": 0.0, "parting_Al1–H3_Å": 2.49, "bonded": "Al to 4 Al and 1 Ti; H to 1 Al"}, "after": {"eV_against_the_top_on_the_structures_mesh": -0.06, "parting_Al1–H3_Å": 2.8, "bonded": "Al to 4 Al and 1 Ti; H to 2 Al"}}, "at_the_top": {"bonds_to_the_slab_Å": {"Al1–Ti(s)": [2.52], "Al1–Al(s)": [2.84, 2.85, 2.94, 2.97], "H3–Al(s)": [1.7]}, "own_bonds_Å": {"Al1–F2": 1.67}, "bader_charge_e": -0.94, "bader_charges_e": {"Al1": 0.71, "F2": -0.88, "H3": -0.78}, "work_function_eV": {"clean": 4.3, "with_it": 4.67}, "d_band_centre_of_the_bonded_atoms_when_clean_eV": 1.23, "largest_move_of_a_slab_atom_Å": 0.2, "wavenumbers_cm-1": "358i 50 91 143 168 209 491 798 1371", "structure_Å": "Al1 0.00 0.00 1.24; F2 -0.01 0.14 2.90; H3 0.31 -2.46 1.44; Ti(s) -0.05 0.08 -1.28; Al(s) -1.39 -2.15 0.01; Al(s) 1.35 2.28 -0.03; Al(s) 1.37 -2.24 0.13; Al(s) -1.44 2.27 -0.04"}}, "run_times": ["a search for a fragment's poses with the learned potential PET-MAD (87 atoms): 101 s on 16 vCPUs (AMD EPYC).", "a search for a step's saddles with the learned potential PET-MAD (87 atoms): 458 s on 16 vCPUs (AMD EPYC).", "rev-vdW-DF2 search for a saddle and its ends in our DFT code, with the learned potential PET-MAD choosing the steps (87 atoms): 279 s on 16 vCPUs (AMD EPYC).", "rev-vdW-DF2 relaxation of a slab in our DFT code (84 atoms): 22 s on 16 vCPUs (AMD EPYC).", "rev-vdW-DF2 single point on a slab in our DFT code, with a search for lower electronic states, 3 runs (84 to 87 atoms): 16 to 228 s each on 16 vCPUs (AMD EPYC).", "r²SCAN+rVV10 single point on a slab in our DFT code, with a search for lower electronic states, 2 runs (84 to 87 atoms): 87 to 119 s each on 16 vCPUs (AMD EPYC).", "optB88-vdW single point on a slab in our DFT code, with a search for lower electronic states, 2 runs (84 to 87 atoms): 23 to 27 s each on 16 vCPUs (AMD EPYC).", "RPBE single point on a slab in our DFT code, with a search for lower electronic states, 2 runs (84 to 87 atoms): 21 to 24 s each on 16 vCPUs (AMD EPYC).", "searches for saddles and their ends with a learned potential, and not DFT (87 atoms): 26 s on one shared H100.", "rev-vdW-DF2 force constants of an adsorbate by finite differences in our DFT code (87 atoms): 154 s on 16 vCPUs (AMD EPYC)."]}